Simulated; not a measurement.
{"formula": "C4H10N4O2", "space_group": "P-1", "property": "effective masses", "method": {"name": "r²SCAN+rVV10 without spin–orbit coupling or phonons, as the bare bands' conductivity masses, averaged over each edge's carriers at 300 K", "program": "The DFT code and BoltzTraP2 26.3.1"}, "notes": ["A carrier's mass is the harmonic mean over directions.", "The distance to the next band is the least at one k-point, among the states within 0.1 eV of the edge.", "Values are capped at 50 mₑ. A heavier mass is only rough, and the interpolation's noise can make it far too light.", "Coordinates of k are in the reciprocal axes of the conventional cell.", "The remaining notes are on the crystal's structure and ground state.", "In a crystal of molecules, the gap in r²SCAN+rVV10 was typically 35 to 45% narrower than by G₀W₀ in our tests."], "caution": "Some of these results are doubtful; see the notes after them.", "structure": {"cell": {"a": 5.022, "b": 7.807, "c": 8.816, "alpha": 82.93, "beta": 78.18, "gamma": 72.65}, "sites": [["C", "2i", 0.0936, 0.1179, 0.1224], ["C", "2i", 0.1751, 0.2111, 0.9623], ["C", "2i", 0.3155, 0.3315, 0.1494], ["C", "2i", 0.3408, 0.2614, 0.576], ["H", "2i", 0.0126, 0.6968, 0.0778], ["H", "2i", 0.032, 0.4821, 0.6469], ["H", "2i", 0.1291, 0.8801, 0.8538], ["H", "2i", 0.1432, 0.1986, 0.3424], ["H", "2i", 0.2237, 0.9782, 0.1333], ["H", "2i", 0.2343, 0.7615, 0.4261], ["H", "2i", 0.2838, 0.1155, 0.8738], ["H", "2i", 0.3101, 0.9442, 0.4846], ["H", "2i", 0.3694, 0.4941, 0.6543], ["H", "2i", 0.4277, 0.4031, 0.9172], ["O", "2i", 0.1707, 0.1817, 0.5514], ["O", "2i", 0.4065, 0.4325, 0.2117], ["N", "2i", 0.1487, 0.229, 0.2263], ["N", "2i", 0.2445, 0.4319, 0.6189], ["N", "2i", 0.362, 0.3087, -0.0054], ["N", "2i", 0.3811, 0.8213, 0.4393]], "relaxed_in": "r²SCAN+rVV10", "starting_structure": "a measured one from the Crystallography Open Database"}, "values": {"electron_mass_mₑ": 1.3, "electron_masses_by_direction_mₑ": {"at 18° from [1−10]": 0.73, "at 8° from [110]": 1.2, "normal to the ab plane": 9.2}, "electron_density_of_states_mass_mₑ": 1.6, "effective_density_of_conduction_states_at_300_K_per_cm3": 5.3e+19, "conduction_bottom_at": "Γ", "distance_to_the_next_conduction_band_eV": 0.28, "hole_mass_mₑ": 7.0, "hole_masses_by_direction_mₑ": {"at 6° from the normal to the ac plane": 2.8, "at 4° from a": 15, "at 3° from the normal to the ab plane": "over 50"}, "hole_density_of_states_mass_mₑ": 8.7, "effective_density_of_valence_states_at_300_K_per_cm3": 6.4e+20, "valence_top_at": "zone-boundary point k = (0, 0.5, 0)", "distance_to_the_next_valence_band_eV": 0.16}, "ground_state": {"method": "r²SCAN+rVV10", "program": "dft", "energy_above_hull_meV_per_atom": 67, "magnetic_order": "none"}, "notes_on_the_results": {"notes": ["Holes, whose edge lies at the zone-boundary point k = (0, 0.5, 0): 2.84 mₑ at 6° from the normal to the ac plane, 14.7 at 4° from a and 140 at 3° from the normal to the ab plane, with a harmonic mean of 7.01. Their density-of-states mass, with all bands and valleys, is 8.68 mₑ. At the edge's own wavevector, the next band lies 0.54 eV lower. Among the states within 0.1 eV of the edge, that vertical distance falls to about 0.16 eV.", "The remaining notes are on the crystal's structure and ground state.", "Its volume ends 8% smaller than in the measured structure from which it began. The calculation leaves out thermal and zero-point expansion."], "on_the_method": {"known_error": "We have no test on crystals of molecules or on bands as narrow as its holes', whose masses depend strongly on the functional, and whose real carriers often hop as small polarons."}}, "run_times": {"this_property": ["r²SCAN+rVV10 single point with band energies, 5 runs (40 atoms, 32 k-points): from 15 s (bands at 86 k-points) to 33 s (bands at 320 k-points) on 16 vCPUs (Intel Xeon), summing to 1.9 min.", "BoltzTraP2, band interpolation and Boltzmann transport (40 atoms, 5 bands, 607 irreducible k-points): 6 s on 4 vCPUs (AMD EPYC).", "Together these used 31 vCPU-minutes."]}}